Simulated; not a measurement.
{"formula": "Sr6Al2Sn", "space_group": "Immm", "property": "magnetic ground state among collinear orders", "method": {"name": "r²SCAN", "program": "dft", "known_error": "On metals with no moment on V to Ni or in an f shell in our tests, it told rightly whether a magnet has a net moment or is an antiferromagnet in 4 of 7, gave moments to 7 of 18 that have no magnetic order, and made weak magnets' moments several times too large. Its competing phases and elements may have used any of our builds. Put on one zero, their energies agreed within 0.13 meV per atom in nine of ten, but about one magnetic run in fifty ended in another state."}, "notes": ["The moments are spins alone, and a site's is that within a sphere whose radius is about 0.4 of its atom's shortest bond.", "A label such as Al1 counts that element's sites, in the structure's order.", "The values with spin–orbit coupling rest on a further run, with no atom moved and the spins started along c. All the others leave it out.", "The polarisation is averaged over about 0.1 eV."], "caution": "Some of these results are doubtful; see the notes after them.", "structure": {"cell": {"a": 10.757, "b": 11.11, "c": 11.842}, "sites": [["Sr", "8l", 0, 0.3089, 0.2484], ["Sr", "8m", 0.1893, 0, 0.1627], ["Sr", "8n", 0.2722, 0.3227, 0], ["Al", "4g", 0, 0.1688, 0], ["Al", "4i", 0, 0, 0.3902], ["Sn", "2b", 0, 0.5, 0.5], ["Sn", "2d", 0.5, 0, 0.5]], "relaxed_in": "r²SCAN", "starting_structure": "a calculated one from the Alexandria database"}, "values": {"magnetic_order": "ferromagnetic", "kind_of_order_is_decided_in_this_method": false, "net_moment_μB_per_formula_unit": 0.47, "magnetisation_T": 0.015, "site_moments_μB": {"Al1": -0.15}, "spin_polarisation_at_fermi_level_percent": 50, "with_spin_orbit": {"net_spin_moment_μB_per_formula_unit": 0.88}, "without_it_on_the_same_k_points": {"net_spin_moment_μB_per_formula_unit": 0.87}, "list_of_orders": [{"order": "parallel spins", "energy_meV_per_magnetic_atom": 0}, {"order": "no moments", "energy_meV_per_magnetic_atom": 77}]}, "ground_state": {"method": "r²SCAN", "program": "dft", "energy_above_hull_meV_per_atom": 82}, "notes_on_the_results": {"notes": ["A rougher run with slight opposed spins ended close enough in energy to parallel spins that those may not be the lowest, so the kind of order isn't decided.", "By their coarse meshes of k-points, the list's energies can be several meV off.", "DFT often gives a metal weak moments that the real one lacks, so this one's may not be real.", "This is the lowest state found from eight collinear starts. The list's distances and energies, per magnetic atom, are from rougher runs with fewer k-points, on the structure relaxed from parallel spins. With the two compared states relaxed and with the full k-points, the best other state lies 71 meV per magnetic atom higher. One rougher run, whose opposed spins are slight within the atomic spheres, ended 19.7 meV per magnetic atom above parallel spins, and isn't counted among the other states. So parallel spins may lead by less or not at all. The atoms that count as magnetic here are half of the Al.", "Its states at the Fermi level have no value with spin–orbit coupling, since the ground state and the further runs with it and without it don't all have the same net moment, which may or may not be the coupling's doing."]}}